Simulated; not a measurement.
{"formula": "LaSbO4", "space_group": "P2_1/c", "property": "doping limits", "method": {"name": "r²SCAN supercells of the charged native defects, at one k-point, corrected for their size, and set against HSE06's band edges", "program": "VASP 6.6.1, with our DFT code for the band edges and the permittivity, and pydefect 0.10.1 for the correction", "known_error": "Where two crystals' limits differed by 0.75 eV or more, the one with the lower value had reached the higher measured carrier density in 26 of 26 p-type pairs, mostly against three oxides, and 36 of 47 n-type ones, and in wide gaps the limits can be too hopeful by 0.7 eV or more."}, "notes": ["The limits are from vacancies of La, Sb and O; interstitial La, Sb and O; the antisites O on La, O on Sb, La on O, Sb on O, Sb on La and La on Sb. Of the sites of O, only three were calculated. Net charges are in brackets, with any spin. With its electrons paired, each is taken at its usual charges, or, if it has none, at growing charges of both signs, up to one that is too great for it, and beyond 4 only as far as its ions' full charges lead. Unpaired electrons are tried where one of those states has a level for them. A listed state needn't be the defect's stable one anywhere in the gap, and at a high charge may include carriers that the host traps beside it. The supercell has 96 atoms, and its images lie 10.8 Å apart. There, at one mean-value k-point, away from Γ, VASP relaxed 118 defect structures with PBEsol, and then, with r²SCAN, each defect's best at each charge that it held. A relaxation stops, often at its first step in the second functional, once it is predicted to gain under 4 meV more in the first or 8 meV in the second, and that gain is counted. One that runs out of steps may have up to 50 meV left. The size correction (after Kumagai and Oba) uses a static permittivity of 12.4 to 18.3 by axis.", "A limit is the Fermi level at which the first of these native defects costs nothing, and says nothing of whether a dopant dissolves or is shallow.", "The remaining notes are on the crystal's structure and ground state.", "The gap in r²SCAN is typically 20 to 30% too narrow, by our tests."], "caution": "Some of these results are doubtful; see the notes after them.", "structure": {"cell": {"a": 5.421, "b": 5.095, "c": 13.672, "beta": 109.52}, "sites": [["La", "4e", 0.1553, 0.1994, 0.1638], ["Sb", "4e", 0.4189, 0.2485, 0.4306], ["O", "4e", 0.0877, 0.1244, 0.333], ["O", "4e", 0.2563, 0.5638, 0.4722], ["O", "4e", 0.3632, 0.0714, 0.5552], ["O", "4e", 0.4948, 0.1045, 0.8136]], "relaxed_in": "r²SCAN", "starting_structure": "a calculated one from the Materials Project"}, "values": {"host_band_gap_eV": 4.96, "p_type_limit_above_valence_band_eV": 1.22, "n_type_limit_below_conduction_band_eV": 0.66, "growth_for_these_limits": "the best for each doping", "are_only_lower_bounds": true}, "ground_state": {"method": "r²SCAN", "program": "our DFT code", "energy_above_hull_meV_per_atom": 0, "magnetic_order": "none"}, "notes_on_the_results": {"notes": ["Aligned by the mean electrostatic potential, HSE06's valence-band top lies 0.78 eV below r²SCAN's, and its conduction-band bottom 0.34 eV above r²SCAN's, whose gap is 3.84 eV with the supercell's settings. These values leave out spin–orbit coupling, which hardly changes the ground state's gap. The chemical potentials are bounded by the crystal's competing phases, calculated in our DFT code with r²SCAN at 0 K, and by O₂ at 1000 K and 1 bar, with free energies from CODATA and the NIST-JANAF tables. Any lower form of its own formula is ignored.", "p-type limit: 1.22 eV, counted from the valence-band top into the gap. With the Fermi level there, interstitial Sb (5+) costs nothing. This is in the growth that favours p-type doping most, with chemical potentials, counted from the elements at 0 K, of −7.98 eV for La, −3.10 eV for Sb and −1.10 eV for O, in equilibrium with O₂ gas at 1000 K and 1 bar and solid La₃SbO₇ from the Materials Project.", "In that growth, with the Fermi level at the valence-band top, the formation energies, in the order in which the donors would pin it, are −6.11 eV for interstitial Sb (5+), −2.26 eV for the O vacancy (2+), −2.22 eV for Sb on La (2+), −2.96 eV for interstitial La (3+), −3.93 eV for interstitial Sb (4+, spin 1/2), −4.51 eV for Sb on O (5+), −4.45 eV for La on O (5+), −6.18 eV for Sb on O (7+), −5.19 eV for Sb on O (6+, spin 1/2), −2.57 eV for interstitial Sb (3+), −2.51 eV for Sb on O (4+, spin 1/2), −2.46 eV for La on O (4+, spin 1/2), −0.41 eV for Sb on O (3+), −0.03 eV for La on O (3+), 0.23 eV for the O vacancy (+, spin 1/2), 1.36 eV for interstitial Sb (2+, spin 1/2), 2.79 eV for Sb on O (2+, spin 1/2), 3.48 eV for La on O (2+, spin 1/2), 6.38 eV for O on La (2+, spin 1/2), 5.58 eV for Sb on O (+), 5.79 eV for La on O (+), 7.35 eV for O on La (+, spin 1) and 7.98 eV for O on Sb (+, spin 1). Interstitial Sb (5+) has 6 O at 1.94 to 2.15 Å.", "n-type limit: 0.66 eV, counted from the conduction-band bottom into the gap. With the Fermi level there, interstitial O (2−) costs nothing. This is in the growth that favours n-type doping most, with chemical potentials, counted from the elements at 0 K, of −6.38 eV for La, −0.45 eV for Sb and −2.16 eV for O, in equilibrium with solid La₃SbO₇ from the Materials Project and solid La₃Sb₅O₁₂ from the Materials Project.", "In that growth, with the Fermi level at the conduction-band bottom, the formation energies, in the order in which the acceptors would pin it, are −1.31 eV for interstitial O (2−), −2.26 eV for the Sb vacancy (5−), −1.28 eV for the La vacancy (3−), −0.62 eV for La on Sb (2−), −0.25 eV for the Sb vacancy (4−, spin 1/2), 2.64 eV for O on La (5−), 3.02 eV for O on La (4−, spin 1/2), 2.31 eV for O on La (3−), 1.83 eV for the La vacancy (2−, spin 1/2), 1.13 eV for interstitial O (−, spin 1/2), 3.63 eV for Sb on O (3−), 4.09 eV for O on Sb (3−), 4.61 eV for La on O (3−), 4.43 eV for O on La (2−, spin 1/2), 4.70 eV for Sb on O (2−, spin 1/2), 2.61 eV for La on Sb (−, spin 1/2), 5.97 eV for La on O (2−, spin 1/2), 6.16 eV for O on Sb (2−, spin 1/2), 3.85 eV for Sb on O (−), 5.81 eV for La on O (−), 6.89 eV for O on La (−) and 9.31 eV for O on Sb (−, spin 1). Where a defect costs more at a greater charge, by these energies it never takes that charge with the Fermi level in the gap. Interstitial O (2−) has 1 Sb at 2.03 Å, 1 O at 2.42 Å and 3 La at 2.51 to 2.57 Å, and 2 O atoms have moved 0.7 Å away from it.", "HSE06 often falls short in a gap this wide. DD-RSH-CAM, a hybrid whose exact exchange follows the crystal's screening in r²SCAN, puts the band edges 6.6 eV apart, by our DFT code and without spin–orbit coupling. In oxides that is often 0.5 eV or more too wide. With its edges in place of HSE06's, the same defects would give a p-type limit of 2.30 eV and an n-type limit of 1.17 eV. In our tests on four oxides and nitrides, published n-type limits lay within about 0.2 eV of DD-RSH-CAM's, and three p-type ones between the two hybrids'.", "O on La (3+), O on Sb (3+) and O on Sb (2+) are left out, since each doesn't hold that charge here, and takes electrons from the valence band or from distant atoms. Sb on La (+), O on Sb (5−) and O on Sb (7−) are left out, since each gave no energy, so a limit may in truth lie deeper in the gap. Whether a defect holds a charge was tested only in PBEsol or r²SCAN, so a state that is left out might be held with the Fermi level between r²SCAN's band edge and HSE06's. One of the runs for each of interstitial Sb (4+, spin 1/2), O on La (+, spin 1), O on La (5−), O on Sb (3−), La on O (−) and La on O (3−) gave no usable energy, so a cheaper form may have been missed.", "The remaining notes are on the crystal's structure and ground state.", "Only estimates put some other structures of this formula higher, so one may still be lower. They rest partly on a stored DFT result in ABINIT's r²SCAN, shifted by a fit to the scale of our DFT code's r²SCAN, and partly on a structure that a learned potential relaxed, and DFT didn't."]}, "run_times": {"this_property": ["Our DFT code, r²SCAN single point (24 atoms, 32 k-points): 17 s on 4 vCPUs (AMD EPYC).", "Our DFT code, HSE06 single point (24 atoms, 18 k-points): 1.7 min on 16 vCPUs (AMD EPYC).", "Our DFT code, r²SCAN single point with band energies (24 atoms, 60 k-points, bands at 4 k-points): 11 s on 16 vCPUs (AMD EPYC).", "Our DFT code, r²SCAN DFPT Γ-point phonons, permittivity and Born charges with their ground state (24 atoms, 32 k-points, further k-points of its own for the field's response): 80 s on 16 vCPUs (AMD EPYC).", "pydefect, finite-size charge corrections, 155 runs: 2 to 4 s each on 4 vCPUs, summing to 6.6 min.", "Our DFT code, r²SCAN DFPT permittivity and Born charges with their ground state (24 atoms, 32 k-points, further k-points of its own for the field's response): 30 s on 16 vCPUs (AMD EPYC).", "Our DFT code, RPA@r²SCAN dielectric matrix at one q-point with its ground state (24 atoms, 4 k-points, 1,485 empty bands, 150 eV screening cutoff): 75 s on 16 vCPUs (AMD EPYC).", "Our DFT code, DD-RSH-CAM single point (24 atoms, 18 k-points): 2.1 min on 16 vCPUs (AMD EPYC).", "Its runs, timed or not, include those on the perfect crystal, and any on an element, but not those behind its hull of competing phases."]}}